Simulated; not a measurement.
{"formula": "BiScS3", "space_group": "P2_1/m", "property": "point defect", "of": {"defect": "Bi on S's site", "site": ["S", "2e", 0.7262, 0.25, 0.9698]}, "method": {"name": "DD-RSH-CAM supercell at one k-point, with the atoms held where r²SCAN+rVV10 left them after a search in PBEsol, and corrected for its size", "program": "VASP 6.6.1, with our DFT code for the band gap and the permittivities, and pydefect 0.10.1 for the correction"}, "notes": ["Charges from +3 to −1 were calculated, in a supercell of 50 atoms whose images lie 10.0 Å apart. There, at one mean-value k-point, away from Γ, VASP relaxed 22 defect structures with PBEsol, and then, with r²SCAN+rVV10, the best at each charge that the defect held. A relaxation stops, often at its first step in the second functional, once it is predicted to gain under 4 meV more in the first or 8 meV in the second, and that gain is counted. One that runs out of steps may have up to 50 meV left. The size correction (after Kumagai and Oba) uses a static permittivity of 13 to 47 by axis. Of three sites it is on the one that is lowest at a charge of −1, by 1.70 and 1.97 eV in PBEsol. Its other charges were started only there, and on another site its levels may differ.", "The remaining notes are on the crystal's structure and ground state.", "Without spin–orbit coupling, the gap in r²SCAN+rVV10 of a compound of Pb, Bi or Po can be far wider than the real one, as it is in PbTe and Bi₂Te₃.", "With spin–orbit coupling a gap in r²SCAN+rVV10 is usually too narrow, so it needn't be nearer the real one than the gap without."], "caution": "Some of these results are doubtful; see the notes after them.", "values": {"host_band_gap_eV": 2.01, "stable_charges": [3, 1, 0, -1], "transition_levels": [{"charges": "+3/+1", "above_valence_band_eV": 0.88, "below_conduction_band_eV": 1.14}, {"charges": "+1/0", "above_valence_band_eV": 0.9, "below_conduction_band_eV": 1.11}, {"charges": "0/-1", "above_valence_band_eV": 0.96, "below_conduction_band_eV": 1.06}]}, "structure": {"cell": {"a": 6.365, "b": 3.831, "c": 10.6, "beta": 103.85}, "sites": [["Bi", "2e", 0.1316, 0.25, 0.1599], ["Sc", "2e", 0.2622, 0.25, 0.5174], ["S", "2e", 0.5184, 0.25, 0.3557], ["S", "2e", 0.7262, 0.25, 0.9698], ["S", "2e", 0.9536, 0.25, 0.6301]], "relaxed_in": "r²SCAN+rVV10", "starting_structure": "a calculated one from the Alexandria database"}, "ground_state": {"method": "r²SCAN+rVV10", "program": "our DFT code", "energy_above_hull_meV_per_atom": 50, "magnetic_order": "none"}, "notes_on_the_results": {"notes": ["VASP then ran DD-RSH-CAM on five of the defect's structures and on the perfect cell, with the atoms held. Those are the states that were stable in r²SCAN or might become so, and the hybrid hasn't tested any other charge. The valence-band top is the perfect cell's highest level, moved by r²SCAN's step from its k-point to the true top, and the gap of 2.0 eV is DD-RSH-CAM's by our DFT code. These values leave out spin–orbit coupling, which narrows the ground state's gap by 0.29 eV. DD-RSH-CAM's share of exact exchange falls from 100% at short range to 12% at long range, which is the inverse of the crystal's electronic permittivity, and is half way between at 0.4 Å.", "As the Fermi level rises through the gap, the defect's charge goes from +3 to +1, then 0, then −1. (+3/+1) lies 0.88 eV above the valence-band top and 1.14 eV below the conduction-band bottom. It takes more than one electron at once (negative U), and there the charge +2 lies 0.13 eV higher. (+1/0) lies 0.90 eV above the valence-band top and 1.11 eV below the conduction-band bottom. (0/−1) lies 0.96 eV above the valence-band top and 1.06 eV below the conduction-band bottom.", "Counting from the valence-band top, the study from r²SCAN+rVV10's energies, in HSE06's gap of 1.8 eV, has (+3/0) at 0.79 eV; (0/−1) at 0.84 eV. That puts (+3/0) 1.02 eV and (0/−1) 0.97 eV below HSE06's conduction-band bottom.", "At a charge of −1, it has 3 Bi at 3.00 to 3.13 Å and 2 S at 3.25 Å, where S had 3 Bi at 2.64 to 2.87 Å, and lies 0.6 Å off the site. At a charge of 0, with one unpaired electron and 57% of the atoms' spin on one Bi, it has 3 Bi at 3.05 to 3.20 Å and 2 S at 3.23 Å, where S had 3 Bi at 2.64 to 2.87 Å, and lies 0.7 Å off the site. At a charge of +1, it has 4 S at 2.82 to 3.37 Å and 2 Bi at 3.07 to 3.16 Å, where S had 3 Bi at 2.64 to 2.87 Å (of which 1 Bi is now 4.34 Å away), and lies 1.4 Å off the site. At a charge of +3, it has 5 S at 2.77 to 3.33 Å, where S had 3 Bi at 2.64 to 2.87 Å (of which 3 Bi are now 3.53 to 4.98 Å away), and lies 2.0 Å off the site.", "At a charge of +3 it has moved so far that it is really an interstitial beside a vacancy. Only the nearest neighbours are listed, so longer bonds may be left out.", "The charge 0 is stable by only 0.03 eV, which is within this method's error, so it may not be stable at all."], "on_the_method": {"known_error": "This sort of defect wasn't checked systematically, but donors' levels deeper than 0.1 eV were 0.4 eV from measured ones on average, and anion vacancies' 0.2 eV."}}, "run_times": {"this_property": ["Our DFT code, r²SCAN DFPT permittivity and Born charges with their ground state (10 atoms, 60 k-points, further k-points of its own for the field's response): 23 s on 16 vCPUs (AMD EPYC).", "Our DFT code, RPA@r²SCAN dielectric matrix at one q-point with its ground state (10 atoms, 4 k-points, 1,047 empty bands, 150 eV screening cutoff): 27 s on 16 vCPUs (AMD EPYC).", "Our DFT code, DD-RSH-CAM single point (10 atoms, 60 k-points): 3.0 min on 16 vCPUs (AMD EPYC).", "Our DFT code, DD-RSH-CAM's screened stand-in single point with band energies (10 atoms, 60 k-points, bands at 1 k-point): 2.8 min on 16 vCPUs (AMD EPYC).", "Our DFT code, r²SCAN single point, 2 runs (10 atoms): 9 s (36 k-points) and 20 s (150 k-points) on 4 vCPUs (AMD EPYC).", "Our DFT code, r²SCAN single point with band energies (10 atoms, 36 k-points, bands at 101 k-points): 8 s on 16 vCPUs (AMD EPYC).", "Our DFT code, r²SCAN single point with band energies, 2 runs (10 atoms, 36 k-points): 10 s (bands at 24 k-points) and 13 s (bands at 10 k-points) on 4 vCPUs (AMD EPYC).", "Our DFT code, HSE06 single point with band energies (10 atoms, 60 k-points, bands at 1 k-point): 2.0 min on 16 vCPUs (AMD EPYC).", "Our DFT code, r²SCAN single point with band energies (10 atoms, 80 k-points, bands at 4 k-points): 11 s on 4 vCPUs (AMD EPYC).", "Our DFT code, r²SCAN DFPT Γ-point phonons, permittivity and Born charges with their ground state (10 atoms, 60 k-points, further k-points of its own for the field's response): 32 s on 16 vCPUs (AMD EPYC).", "pydefect, finite-size charge corrections, 28 runs: 2 to 3 s each on 4 vCPUs (AMD EPYC), summing to 80 s.", "Its runs, timed or not, include those on the perfect crystal, and the semilocal search for the defect's structures."]}}